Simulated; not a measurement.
{"reaction": "[ZrMe4]2 → 2 ZrMe4", "what": "Splitting the dimer of tetramethylzirconium, in the gas", "ligands": {"Me": "methyl"}, "about": "Each species is calculated as one uncharged molecule in vacuum, in its lowest form found, whatever its form in a real solid, liquid or vapour. Molecules are chosen to fill series, and some have never been made.", "series": ["Splitting the dimer of MMe4, in the gas", "Splitting the dimer of ZrZ4, in the gas"], "method": {"program": "The DFT code, in Gaussian basis sets, with all electrons and scalar relativity (X2C).", "structures": "Shapes, conformers and spins were searched with the learned potential OrbMol-v2. The lowest few of each spin were then relaxed in PBE0-D3(BJ), which also gave the harmonic vibrations. That used x2c-TZVPPall on C and H, and the energies' basis on other atoms.", "energies": "Single points on those structures, each with a search for lower electronic states, in x2c-TZVPPall (quadruple zeta from K on) with added diffuse functions, and with no counterpoise correction. Open shells are unrestricted, and so is a singlet where that lowers it. Each species has the spin that is lowest in ωB97M-V, which is the main method. ωB97M(2) is a double hybrid.", "CCSD(T)": "On restricted Hartree–Fock orbitals, in x2c-TZVPPall, plus MP2's change on going to x2c-QZVPPall with added diffuse functions. Hf to Hg instead have cc-pwCVTZ-PP and cc-pwCVQZ-PP, with core potentials. The valence is correlated, with any shells just under it, and the rest is frozen. It isn't extrapolated to a complete basis.", "thermal_terms": "An ideal gas at 1 bar, of rigid rotors with PBE0-D3(BJ)'s unscaled harmonic vibrations. The entropy of modes under about 100 cm⁻¹ is damped by Grimme's formula. Only one conformer counts, so entropies and free energies of floppy molecules are rough. All the methods share these terms, and the spin–orbit shift.", "charges_and_bond_orders": "Intrinsic charges and spin populations come from the DFT code's own form of intrinsic atomic orbitals, and bond orders are Wiberg–Mayer indices in similar orbitals.", "spin_orbit_coupling": "Its shift is that of self-consistent two-component PBE0, in a triple-zeta basis with spin–orbit core potentials on heavy atoms. A light degenerate radical has its first-order lowering instead, and a free F, Cl or Br atom has its hydride's shift plus that lowering (an atom's from the DFT code's built-in PBE atom)."}, "check_against_measurements": "This reaction counts as unchecked, as the check had too few cases like it. On 20 measured enthalpies of splitting dimers (halides of Li, Na, K, Al, Ga, In, Sn and Fe, and Al2Me6), ωB97M-V is off by a mean of 5 kJ/mol (3.1%), and passes the marks that were set beforehand.", "check_of_the_search": "Of 139 random reactions that were searched again, with 2.5 times the effort and other random starts, 0 of 263 species and 2 of 32 saddles came out over 4 kJ/mol lower. The largest fall in a barrier was 41 kJ/mol (13%). The reaction enthalpies moved by a mean of 0.1 kJ/mol (0.04%). That leaves out 1 whose repeat hadn't ended.", "products_less_reactants": {"enthalpy_at_298_K_kJ_per_mol": {"ωB97M-V": 46.4, "PBE0-D3(BJ)": 41.2, "r²SCAN-D4": 36.8, "ωB97M(2)": 54.9, "CCSD(T)": 60.8}, "agreement": "The 5 values agree on its sign. They span 24 kJ/mol, or 52% of ωB97M-V's.", "its_parts_kJ_per_mol": {"ωB97M-V electronic energy": 57.6, "spin–orbit shift": -0.1, "PBE0-D3(BJ) zero-point energy": -16.4, "heating to 298 K": 5.3}, "PBE0-D3(BJ)_entropy_at_298_K_J_per_mol_K": 196, "ωB97M-V_Gibbs_energy_at_1_bar_kJ_per_mol": {"298 K": -12, "500 K": -50, "700 K": -87}, "D3(BJ)_dispersion's_part_of_PBE0's_value_kJ_per_mol": 36.3}, "ceilings_on_the_rate": {"method": "A rough ceiling, as no path was searched: the equilibrium constant, times the rate at which the two products would rejoin if every collision of hard spheres 5 Å across did so, and at most kT/h. A barrier to rejoining, a change of spin or the need to line up makes the real rate lower, perhaps by powers of ten. It's the forward rate alone, in the high-pressure limit, so a small molecule at a reactor's pressure can be far slower, and a surface far faster. The rates aren't checked against measurements, and an error of 10 kJ/mol changes one 8-fold at 300 °C. The methods share their entropies, whose error can be tenfold too, and isn't in the spread.", "200 °C": {"log10_of_the_rate_per_s": {"ωB97M-V": 13.0, "PBE0-D3(BJ)": 13.0, "r²SCAN-D4": 13.0, "ωB97M(2)": 13.0, "CCSD(T)": 12.7}, "spread_across_methods_in_powers_of_ten": 0.3, "at the cap that kT/h sets": ["ωB97M-V", "PBE0-D3(BJ)", "r²SCAN-D4", "ωB97M(2)"]}, "300 °C": "In every method it's at the cap that kT/h sets, 10^13.1 per s, so the energies don't limit it.", "400 °C": "In every method it's at the cap that kT/h sets, 10^13.1 per s, so the energies don't limit it."}, "species": [{"species": "[ZrMe4]2", "name": "tetramethylzirconium dimer", "formula": "C8H24Zr2", "spin": "singlet", "starts_relaxed": {"by the learned potential": 56, "by DFT, until clearly higher": 3}, "in_PBE0-D3(BJ)": {"bonds_to_the_centre": [{"ligand": "Me", "count": 5, "distances_Å": {"Zr–C": 2.221}, "bond_order": 0.87, "relaxed_force_constant_N_per_m": 176, "ligand's_intrinsic_charge_e": -0.37}, {"ligand": "Me", "count": 2, "binds": "bridging", "distances_Å": {"Zr–C": [2.369, 2.45]}, "sum_of_those_bonds'_orders": 0.93, "ligand's_intrinsic_charge_e": -0.32}, {"ligand": "Me", "count": 1, "distances_Å": {"Zr–C": 2.232}, "bond_order": 0.85, "relaxed_force_constant_N_per_m": 169, "ligand's_intrinsic_charge_e": -0.37}], "angles_degrees": {"C–Zr–C": [75, 78, 93, 97, 100, 103, 111, 113, 135, 150]}, "distance_between_the_centres_Å": 3.193, "bond_order_between_the_centres": 0.14, "centre's_charge_e": {"intrinsic": 1.41, "Bader": 2.22}, "dipole_moment_D": 2.28, "highest_filled_level_eV": -7.02, "orbital_gap_eV": 5.64, "zero_point_energy_kJ_per_mol": 723.4, "entropy_at_298_K_J_per_mol_K": 659, "strongest_harmonic_infrared_bands_[cm⁻¹,km/mol]": [[491, 145], [505, 144], [533, 172], [674, 78], [1158, 73]], "atoms_Å": "Zr 0.000 0.000 0.000; C -2.914 0.675 -2.554; H -3.574 -0.198 -2.486; H -3.007 1.231 -1.616; H -3.298 1.319 -3.355; C 1.332 0.238 -1.945; H 1.815 1.195 -1.727; H 1.853 -0.537 -1.344; H 1.629 -0.011 -2.973; C -0.770 -1.026 -4.998; H -0.845 -0.301 -5.818; H 0.133 -1.622 -5.166; H -1.632 -1.701 -5.073; C -0.143 2.134 -3.672; H 0.836 2.138 -4.163; H -0.877 2.510 -4.398; H -0.102 2.845 -2.842; Zr -0.835 0.096 -3.080; C -1.921 -0.615 0.954; H -1.962 -0.100 1.925; H -2.806 -0.318 0.384; H -1.995 -1.689 1.150; C -0.295 2.191 0.215; H -0.687 2.390 1.221; H -0.998 2.630 -0.500; H 0.654 2.730 0.116; C -0.802 -1.715 -1.555; H -0.308 -2.114 -2.466; H -1.853 -2.015 -1.599; H -0.358 -2.322 -0.752; C 1.530 -0.749 1.427; H 2.009 -1.696 1.156; H 1.046 -0.890 2.401; H 2.321 -0.001 1.555"}}, {"species": "ZrMe4", "name": "tetramethylzirconium", "formula": "C4H12Zr", "spin": "singlet", "starts_relaxed": {"by the learned potential": 16, "by DFT, until clearly higher": 1}, "in_PBE0-D3(BJ)": {"bonds_to_the_centre": [{"ligand": "Me", "count": 4, "distances_Å": {"Zr–C": 2.215}, "bond_order": 0.9, "relaxed_force_constant_N_per_m": 182, "ligand's_intrinsic_charge_e": -0.38}], "angles_degrees": {"C–Zr–C": [109, 110]}, "centre's_charge_e": {"intrinsic": 1.52, "Bader": 2.23}, "dipole_moment_D": 0.0, "highest_filled_level_eV": -7.39, "orbital_gap_eV": 6.67, "zero_point_energy_kJ_per_mol": 353.5, "entropy_at_298_K_J_per_mol_K": 427, "strongest_harmonic_infrared_bands_[cm⁻¹,km/mol]": [[437, 32], [543, 327], [1153, 90], [1418, 30], [3094, 78]], "atoms_Å": "Zr 0.000 0.000 0.000; C -0.042 -1.088 1.929; H -1.031 -1.522 2.122; H 0.687 -1.906 1.937; H 0.197 -0.423 2.767; C 1.461 -0.966 -1.355; H 2.272 -0.277 -1.620; H 0.986 -1.292 -2.288; H 1.915 -1.848 -0.888; C -2.013 -0.048 -0.923; H -2.736 -0.559 -0.276; H -2.389 0.966 -1.104; H -1.999 -0.573 -1.885; C 0.600 2.103 0.349; H -0.186 2.799 0.034; H 0.802 2.290 1.411; H 1.509 2.354 -0.210"}}], "notes_on_the_results": {"remarks": ["The dimer is bridged by 2 Me."]}, "run_times": ["search over shapes, conformers and spins, with the learned potential OrbMol-v2, 2 runs (17 to 34 atoms): 52 to 706 s each on 4 vCPUs (AMD EPYC).", "PBE0-D3(BJ) relaxations and vibrations, in the DFT code (34 atoms): 733 s on 16 vCPUs (AMD EPYC).", "single points in four functionals, with PBE0's charges and bond orders, in the DFT code (34 atoms): 271 s on 16 vCPUs (AMD EPYC).", "PBE0-D3(BJ) relaxations and vibrations, in the DFT code (17 atoms): 177 s on 8 vCPUs (AMD EPYC).", "single points in four functionals, with PBE0's charges and bond orders, in the DFT code (17 atoms): 110 s on 8 vCPUs (AMD EPYC).", "PBE0 single points without and with spin–orbit coupling, in the DFT code (34 atoms): 37 s on 16 vCPUs (AMD EPYC).", "CCSD(T) in a triple-zeta basis, and MP2 in a quadruple-zeta one, in the DFT code (34 atoms): 95 s on one H200.", "PBE0 single points without and with spin–orbit coupling, in the DFT code (17 atoms): 15 s on 4 vCPUs (AMD EPYC).", "CCSD(T) in a triple-zeta basis, and MP2 in a quadruple-zeta one, in the DFT code (17 atoms): 145 s on 16 vCPUs (AMD EPYC)."]}